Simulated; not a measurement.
{"formula": "Ca2Mg3Rh2", "space_group": "C2/m", "property": "orbital make-up of the electronic states", "method": {"name": "r²SCAN, with Löwdin's projections of the states", "program": "our DFT code", "known_error": "In our tests on 61 crystals, our DFT code and VASP agreed within 0.05 eV on a centre and 1 point on a share nine times in ten, but another choice of orbitals often changes a share by 10 to 60% of itself, and typically moves a centre by 0.1 eV, or by 0.3 for an early metal's d and 0.7 for a metal's p."}, "notes": ["Our DFT code projects the states on free atoms' orbitals, made orthogonal by Löwdin's method, and our own script averages over energy, so counts and shares are approximate.", "A shell's centre is the mean energy of the middle 80% of its filled states, over all its element's atoms, and its marks are the means around their 10% and 90% points. Its count includes its share of the bonds, so a formally empty shell has one too.", "Energies are from the Fermi level, and states are counted down to −12 eV. A shell may have gaps between its marks, so its centre is a mean and needn't be a level. Weight in a distant band can pull a mark far out, and the centre too.", "Densities of states are of both spins, and are converged to about 5%, except beside narrow peaks and in dips. Those at the Fermi level are averaged over about 0.1 eV, so beside a steep edge they take in its tail.", "The empty d shell of Ca is projected on for the shares, and not for the counts.", "The d shell of Ca is wide enough to take in part of the neighbours' states, so its weight at the Fermi level can be too high."], "caution": "Some of these results are doubtful; see the notes after them.", "structure": {"cell": {"a": 10.438, "b": 4.241, "c": 7.545, "beta": 114.16}, "sites": [["Ca", "4i", 0.3559, 0, 0.2082], ["Mg", "2a", 0, 0, 0], ["Mg", "4i", 0.1439, 0, 0.4337], ["Rh", "4i", 0.3595, 0, 0.7982]], "relaxed_in": "r²SCAN", "starting_structure": "a calculated one from the Alexandria database"}, "values": {"filled_shells": {"Rh 4d": {"electrons_per_atom": 9.1, "centre_eV": -1.89, "lower_mark_eV": -2.8, "upper_mark_eV": -1.1}}, "states_at_the_fermi_level_per_eV_per_atom": 0.48, "mean_states_per_eV_per_atom_in_ranges_from_the_fermi_level": {"−1.5 to 0 eV": 0.69, "−0.3 to 0 eV": 0.43, "0 to 0.3 eV": 0.47, "0 to 1.5 eV": 0.5}, "shares_at_the_fermi_level_percent": {"Rh 4d": 25, "Ca 3d": 22, "the rest": 53}, "states_at_the_fermi_level_per_eV_per_atom_of_its_element": {"Ca 3d": 0.37, "Rh 4d": 0.43}}, "ground_state": {"method": "r²SCAN", "program": "our DFT code", "energy_above_hull_meV_per_atom": 9, "magnetic_order": "none"}, "notes_on_the_results": {"notes": ["Within 1.5 eV of the Fermi level the density of states, per eV and atom and averaged over about 0.1 eV, is highest (2.08) at −1.45 eV. It stays above half of that from −2.68 to −1.23 eV, which reaches beyond those 1.5 eV. Within 1.5 eV of the Fermi level it is lowest (0.41) at −0.25 eV.", "The rest of the states lies in shells that aren't named, such as most elements' outer s, or in no orbital, as between the atoms. At the Fermi level it is so large that the named shells are a poor description. Most metals' empty p shells aren't projected on, so their neighbours' counts and shares take in part of that weight."]}, "run_times": {"this_property": ["Our DFT code, r²SCAN single point with density of states, 2 runs (7 atoms, 9×9×9 k-mesh, 17×17×17 k-mesh for the density of states): 46 to 50 s each on 16 vCPUs (AMD EPYC).", "Of these, the runs added for the analysis of the shells (methods run: r²SCAN) used 12 vCPU-minutes.", "Of these, the runs added for the analysis of the Fermi level (methods run: r²SCAN) used 13 vCPU-minutes.", "A calculation may also rest on runs that weren't added for it."]}}